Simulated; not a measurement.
{"formula": "RbPdCr2O8", "space_group": "P-3", "property": "effective masses", "method": {"name": "r²SCAN without spin–orbit coupling or phonons, as the bare bands' conductivity masses, averaged over each edge's carriers at 300 K", "program": "The DFT code and BoltzTraP2 26.3.1"}, "notes": ["A carrier's mass is the harmonic mean over directions.", "The distance to the next band is the least at one k-point, among the states within 0.1 eV of the edge.", "The masses are averaged over magnetic domains.", "The moments are held in their order, which a real crystal may have lost at 300 K. Another order, even of nearly the same energy, can halve or double a heavy mass.", "Values are capped at 50 mₑ. A heavier mass is only rough, and the interpolation's noise can make it far too light.", "The remaining notes are on the crystal's structure and ground state.", "r²SCAN can choose the wrong magnetic order, or give one to a crystal that really has none."], "caution": "Some of these results are doubtful; see the notes after them.", "values": {"electron_mass_mₑ": 3.9, "electron_masses_by_direction_mₑ": {"in the ab plane": 2.6, "along c": "over 50"}, "electron_density_of_states_mass_mₑ": 6.7, "effective_density_of_conduction_states_at_300_K_per_cm3": 4.3e+20, "distance_to_the_next_conduction_band_of_its_spin_eV": 0.15, "hole_mass_mₑ": 5.5, "hole_masses_by_direction_mₑ": {"in the ab plane": 3.7, "along c": "over 50"}, "hole_density_of_states_mass_mₑ": 7.4, "effective_density_of_valence_states_at_300_K_per_cm3": 5e+20, "distance_to_the_next_valence_band_of_its_spin_eV": 0.85}, "structure": {"cell": {"a": 5.108, "c": 8.039}, "sites": [["Rb", "1a", 0, 0, 0], ["Pd", "1b", 0, 0, 0.5], ["Cr", "2d", "1/3", "2/3", 0.2838], ["O", "2d", "1/3", "2/3", 0.0845], ["O", "6g", 0.0448, 0.3385, 0.3465]], "relaxed_in": "r²SCAN", "starting_structure": "a calculated one from the Alexandria database"}, "ground_state": {"method": "r²SCAN", "program": "dft", "energy_above_hull_meV_per_atom": 20, "magnetic_order": "antiferromagnetic"}, "notes_on_the_results": {"notes": ["Electrons: 2.65 mₑ in the ab plane and 110 along c, with a harmonic mean of 3.92. Their density-of-states mass, with all bands and valleys, is 6.65 mₑ. At the edge's own wavevector, the next band of its spin lies 0.34 eV higher. Among the states within 0.1 eV of the edge, that vertical distance falls to about 0.15 eV.", "Holes: 3.68 mₑ in the ab plane and 160 along c, with a harmonic mean of 5.46. Their density-of-states mass, with all bands and valleys, is 7.36 mₑ. At the edge's own wavevector, the next band of its spin lies 1.08 eV lower. Among the states within 0.1 eV of the edge, that vertical distance falls to about 0.85 eV.", "The gap of these bands, 0.58 eV, is well under HSE06's, 1.71, but HSE06 can overstate the gaps of such compounds, so either may be the nearer.", "The real crystal may be a metal, without these band edges.", "The magnetic cell is twice as large as the crystal's primitive cell. That folds the bands, so the next band can be the same one, brought from another wavevector.", "The remaining notes are on the crystal's structure and ground state.", "A distortion to a lower symmetry strains the crystal by up to 2.0% and shifts atoms by up to 0.08 Å, which is averaged out in the structure that is given.", "Without a U, the gap in r²SCAN of a compound with moments on an open d shell can be several times too narrow."], "on_the_method": {"known_error": "We have no test on magnets or on bands as narrow as its electrons' and holes', whose masses depend strongly on the functional, and whose real carriers often hop as small polarons."}}, "run_times": {"this_property": ["r²SCAN single point with band energies, 6 runs (24 atoms, 120 k-points, spin-polarised): from 33 s (bands at 1 k-point) to 1.7 min (bands at 320 k-points) on 16 vCPUs, summing to 6.3 min.", "BoltzTraP2, band interpolation and Boltzmann transport (24 atoms, 8 bands, 453 irreducible k-points): 7 s on 4 vCPUs (AMD EPYC).", "Together these used 1.7 vCPU-hours."]}}